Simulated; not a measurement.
{"formula": "ScHfSnC", "space_group": "P6_3mc", "property": "plasma frequency and Fermi velocity", "method": {"name": "r²SCAN", "program": "Our DFT code and BoltzTraP2 26.3.1", "known_error": "In our tests on 28 metals, its plasma frequencies missed the measured ones by 13% in the median and were mostly too high, most of all in the magnets Fe and FeSn, at 1.7 and 2.6 times the measured."}, "notes": ["BoltzTraP2 interpolated the bands from 132 irreducible k-points. The sums over the Fermi surface are at 300 K, without spin–orbit coupling. The plasma frequency is Drude's, unscreened. All electrons are taken to have one mean free path λ, which isn't calculated. Correlations that make electrons heavier are left out."], "structure": {"cell": {"a": 3.352, "c": 14.567}, "sites": [["Sc", "2b", "1/3", "2/3", 0], ["Hf", "2b", "1/3", "2/3", 0.3332], ["Sn", "2b", "1/3", "2/3", 0.6683], ["C", "2a", 0, 0, 0.4133]], "relaxed_in": "r²SCAN", "starting_structure": "a calculated one from the Open Quantum Materials Database"}, "values": {"plasma_frequency_eV": 3.81, "rms_fermi_velocity_1e5_m_per_s": 6.3, "resistivity_times_mean_free_path_1e-16_ohm_m2": 22.2, "lowest_plasma_frequency_eV": 1.19, "highest_plasma_frequency_eV": 4.59, "resistivity_times_mean_free_path_along_best_axis_1e-16_ohm_m2": 15.4, "resistivity_times_mean_free_path_along_worst_axis_1e-16_ohm_m2": 178}, "ground_state": {"method": "r²SCAN", "program": "our DFT code", "energy_above_hull_meV_per_atom": 46, "magnetic_order": "none"}, "repeats": [{"of": "a sum over the Fermi surface", "report": ["Fermi surface at 300 K, on the structure that our DFT code relaxed, by BoltzTraP2 on VASP's bands in r²SCAN without spin–orbit coupling.", "The plasma frequency is 4.58 eV in the ab plane and 1.19 along c, with a root mean square of 3.81. The root-mean-square velocity is 6.29 × 10⁵ m/s. On its own k-mesh and at 300 K, this sum has 0.25 states per eV and atom at the Fermi level.", "With one mean free path for all electrons, the resistivity times that path is 15.4 × 10⁻¹⁶ Ω m² in the ab plane and 178 along c, with a harmonic mean of 22.2.", "Each run chooses its own uniform k-mesh, which here has 2,000 points, so part of any difference from another run may be the mesh's."], "run_times": {"this_calculation": ["BoltzTraP2, band interpolation and Boltzmann transport, 2 runs (8 atoms): 5 s (5 bands, 132 irreducible k-points) and 6 s (6 bands, 72 irreducible k-points) on 4 vCPUs (AMD EPYC)."]}}], "notes_on_the_results": {"notes": ["The plasma frequency is 4.59 eV in the ab plane and 1.19 along c, with a root mean square of 3.81. On their own k-mesh, these sums have 0.25 states per eV and atom at the Fermi level.", "The resistivity times λ is 15.4 × 10⁻¹⁶ Ω m² in the ab plane and 178 along c, with a harmonic mean of 22.2."]}, "run_times": {"this_property": ["Our DFT code, r²SCAN single point with band energies, 2 runs (8 atoms, 432 k-points): 15 s (bands at 72 k-points) and 27 s (bands at 132 k-points) on 4 vCPUs.", "Our DFT code, r²SCAN single point with band energies (8 atoms, 432 k-points, bands at 320 k-points): 15 s on 16 vCPUs (AMD EPYC).", "BoltzTraP2, band interpolation and Boltzmann transport, 2 runs (8 atoms, 5 bands): 4 s (72 irreducible k-points) and 6 s (132 irreducible k-points) on 4 vCPUs (AMD EPYC).", "Together these used 7.5 vCPU-minutes."]}}